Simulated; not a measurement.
{"formula": "Rh2AuSn2", "space_group": "P4/mbm", "property": "electric field gradients and quadrupole couplings", "method": {"name": "r²SCAN", "program": "dft", "known_error": "These runs use's own PAW data, which differ from the ground state's."}, "notes": ["The gradients are for atoms at rest. Vzz is the tensor's principal value of largest size. A coupling is the size of eQVzz/h, for the isotope's tabulated quadrupole moment Q (Stone, IAEA, INDC(NDS)-0833, 2021).", "Spin–orbit coupling is left out, which can move the gradients at and beside Au and Sn. In our tests it moved some heavy elements' by next to nothing, and Bi's in Bi₂Se₃ by over half."], "caution": "Some of these results are doubtful; see the notes after them.", "structure": {"cell": {"a": 7.469, "c": 3.153}, "sites": [["Rh", "4g", 0.1414, 0.6414, 0], ["Au", "2a", 0, 0, 0], ["Sn", "4h", 0.3426, 0.8426, 0.5]], "relaxed_in": "r²SCAN", "starting_structure": "a calculated one from the Alexandria database"}, "values": {"sites": {"Rh": {"Vzz_1e21_V_per_m2": 2.88, "asymmetry": 0.18}, "Au": {"Vzz_1e21_V_per_m2": 17.5, "asymmetry": 0.0, "Vzz_axis": "along c (towards a neighbouring Au)", "isotope": "197Au", "quadrupole_coupling_size_MHz": 232, "highest_NQR_line_MHz": 116}, "Sn": {"Vzz_1e21_V_per_m2": -16.4, "asymmetry": 0.58}}}, "ground_state": {"method": "r²SCAN", "program": "dft", "energy_above_hull_meV_per_atom": 61, "magnetic_order": "none"}, "notes_on_the_results": {"notes": ["By Löwdin's projections in the DFT code, Au's d orbitals hold 9.73 electrons, and dxy + dx²−y² − (dxz + dyz)/2 − dz² is −0.07, with z along the axis of Vzz. These counts move charge from anions to cations, so they compare only between sites with like neighbours, and to about 0.03 electron. A positive imbalance makes Vzz more positive, but uneven p orbitals, which aren't counted, often outweigh it.", "The gradient at Au is less sure than the known error says. Those of linear gold(I) were 11 to 38% too small, and those of square-planar gold(III) up to 1.9 mm/s off, most of all where the measured one is near zero.", "At Rh and Sn, a coarser mesh of k-points may change the gradient by up to a quarter, or by 0.04 × 10²¹ V/m² where it is small."]}, "run_times": {"this_property": ["r²SCAN single point with electric field gradients (10 atoms, 2,176 k-points): 2.3 min on 4 vCPUs (Intel Xeon).", "r²SCAN single point with electric field gradients on a coarser k-mesh as a check (10 atoms, 1,078 k-points): 26 s on 4 vCPUs (Intel Xeon).", "r²SCAN single point (10 atoms, 500 k-points): 22 s on 4 vCPUs (AMD EPYC).", "Together these used 12 vCPU-minutes."]}}